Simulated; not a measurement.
{"formula": "CsZrPS5", "space_group": "P-1", "property": "spin–orbit splittings at the band edges", "method": {"name": "r²SCAN with spin–orbit coupling", "program": "dft", "known_error": "In our tests on 11 semiconductors with no atom heavier than tellurium, r²SCAN's split-off energies were typically 5% under the measured ones (in Carrier and Wei, arXiv:cond-mat/0403409), while its gaps are usually too narrow, and its spin splittings have had only one test against measurement (Sakano et al., arXiv:1205.3005)."}, "notes": ["The bands, and so the gap, were made self-consistent with spin–orbit coupling, with no atom moved.", "The crystal has an inversion, which with time reversal keeps every level twofold, so no band's spins are split.", "Coordinates of k are in the reciprocal axes of the conventional cell.", "The remaining notes are on the crystal's structure and ground state.", "The gap in r²SCAN+rVV10 is typically 20 to 30% too narrow, by our tests."], "caution": "The crystal's structure or ground state is in some doubt; see the notes after the results.", "structure": {"cell": {"a": 6.633, "b": 7.526, "c": 9.255, "alpha": 104.8, "beta": 97.99, "gamma": 91.69}, "sites": [["Cs", "2i", 0.2369, 0.1729, 0.4858], ["Zr", "2i", -0.002, 0.2271, 0.0012], ["P", "2i", 0.2187, 0.5916, 0.2707], ["S", "2i", 0.0919, 0.446, 0.8227], ["S", "2i", 0.1667, 0.9647, 0.8658], ["S", "2i", 0.2587, 0.6662, 0.4939], ["S", "2i", 0.3388, 0.7857, 0.1784], ["S", "2i", 0.3361, 0.3458, 0.1766]], "relaxed_in": "r²SCAN+rVV10", "starting_structure": "a guess, made by putting other elements into another crystal's structure, and relaxing or resizing it with learned potentials"}, "values": {"r²SCAN_gap_without_the_coupling_eV": 2.09, "r²SCAN_gap_with_the_coupling_eV": 2.09, "valence_top_at": "zone-boundary point k = (0, 0.5, −0.5)", "conduction_bottom_at": "zone-boundary point k = (0, 0, 0.5)", "valence_spin_splitting_meV": 0, "valence_spin_splitting_coefficient_α_eV_Å": 0, "conduction_spin_splitting_meV": 0, "conduction_spin_splitting_coefficient_α_eV_Å": 0}, "ground_state": {"method": "r²SCAN+rVV10", "program": "dft", "energy_above_hull_meV_per_atom": 0, "magnetic_order": "none"}, "notes_on_the_results": {"notes": ["Without the coupling, neither edge is a threefold level that lies clear of the other bands, so no split-off energy is given.", "The remaining notes are on the crystal's structure and ground state.", "The crystal's relaxation moved far from the starting structure."]}, "run_times": {"this_property": ["r²SCAN single point (16 atoms, 24 k-points): 15 s on 4 vCPUs (Intel Xeon).", "r²SCAN single point (16 atoms, 96 k-points): 9 s on 16 vCPUs (AMD EPYC).", "r²SCAN single point with band energies, 3 runs (16 atoms, 24 k-points): from 5 s (bands at 15 k-points) to 8 s (bands at 105 k-points) on 16 vCPUs (AMD EPYC), summing to 20 s.", "r²SCAN+SOC single point with band energies (16 atoms, 24 k-points, with a search for the band edges over many further k-points): 11 s on 16 vCPUs (AMD EPYC).", "Together these used 12 vCPU-minutes."]}}